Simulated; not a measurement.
{"formula": "La5CoAg2", "space_group": "Pbam", "property": "Bader charges", "method": {"name": "r²SCAN, with Bader's analysis of the density", "program": "our DFT code", "known_error": "In our tests on over 100 crystals, our DFT code's and VASP's mean charges of an element differed by 0.01 e in the median, and by about 0.3 e at most, in perchlorates, where our DFT code's match a calculation with all the electrons."}, "notes": ["Sites are numbered by element in the order of the structure's list, and are given only where an element's atoms differ by 0.05 e or more.", "A Bader charge is not an oxidation state: in a salt it's usually smaller, and in an alloy it also counts how the atoms share the space.", "Our own script averages the atoms' charges, and gives any maximum of the density on a bond between two like atoms of a non-metal or metalloid to those atoms.", "Electrons between the atoms, as in an electride, count as an atom's unless the density has a maximum there.", "The remaining notes are on the crystal's structure and ground state.", "r²SCAN puts the magnetic metals Cr, Fe and Co too low in energy beside many of their compounds, so one that has been made can seem unstable, most of all where that element is among its competing phases."], "caution": "The crystal's structure or ground state is in some doubt; see the notes after the results.", "values": {"mean_charges_e": {"La": 0.98, "Co": -1.64, "Ag": -1.63}, "charges_of_unlike_sites_e": {"La1": 0.89, "La2": 1.2, "La3": 0.8}, "mean_basin_volumes_Å3": {"La": 28.7, "Co": 25.4, "Ag": 35.8}}, "structure": {"cell": {"a": 9.261, "b": 12.919, "c": 4.019}, "sites": [["La", "2a", 0, 0, 0], ["La", "4g", 0.1497, 0.296, 0], ["La", "4h", 0.1638, 0.5649, 0.5], ["Co", "2c", 0, 0.5, 0], ["Ag", "4h", 0.0726, 0.824, 0.5]], "relaxed_in": "r²SCAN", "starting_structure": "a calculated one from the Alexandria database"}, "ground_state": {"method": "r²SCAN", "program": "our DFT code", "energy_above_hull_meV_per_atom": 23, "magnetic_order": "ferromagnetic", "kind_of_order_is_decided_in_this_method": false}, "notes_on_the_results": {"notes": ["The remaining notes are on the crystal's structure and ground state.", "DFT often gives a metal weak moments that the real one lacks, so this one's may not be real."]}, "run_times": {"this_property": ["Our DFT code, r²SCAN single point with Bader charges (16 atoms, 192 k-points, spin-polarised): 17 min on 16 vCPUs (AMD EPYC)."]}}